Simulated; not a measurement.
{"title": "Ni dissolved in Nb₄N₃", "series": ["Guests in Nb₄N₃, between the sites", "Guests in Nb₄N₃, on the N site", "Guests in Nb₄N₃, on the Nb site", "Ni in conducting nitrides, between the sites", "Ni in conducting nitrides, on a metal's site", "Ni in conducting nitrides, on a non-metal's site"], "method": "Plane-wave PAW DFT in our DFT code, in a neutral periodic cell of the ideal crystal, of fixed size, at 0 K, with no zero-point energy or spin–orbit coupling. The learned potential PET-OMat-S 1.0 proposed starting structures, and gives none of the values. r²SCAN relaxed them with quicker settings: a 2×2×2 k-mesh, a smearing of 0.2 eV, coarser grids, larger cores for a host's late metals, and plane waves that fade out around 390 eV. r²SCAN's energies are single points at those structures, on a 6×6×6 mesh (interpolated from a coarser one) with that cutoff at 510 eV and a search for lower electronic and magnetic states, and are extrapolated from a smearing of 0.1 eV to none. PBEsol, RPBE and optB86b-vdW gave single points on the coarse mesh, with spin only where r²SCAN has moments and with those structures stretched to each one's own lattice, and take r²SCAN's correction for the mesh.", "definitions": "A solution energy is that of putting one guest atom in the crystal, and is positive where that costs energy. The guest comes from face-centred cubic Ni, whose atoms' moments, in μB, are 0.7 in r²SCAN, 0.6 in PBEsol, 0.7 in RPBE and 0.6 in optB86b-vdW. A removed host atom goes to a reservoir at either of two limits. Each is where the host meets that pure element (body-centred cubic Nb; N₂ gas) or, if that comes first, where the other element's vacancies cost nothing. Each method has its own limits, which are named as in r²SCAN. These are outer bounds, which ignore antisites, the host's other compounds and any that the guest would form. A relaxation volume is by how much the defect would swell the crystal at a fixed shape (which the bulk modulus also assumes), from the cell's pressure. The strain energy is roughly what that swelling would take off the solution energy, and hasn't been taken off. A route's highest saddle includes the making of any vacancy, and so is its activation energy in equilibrium, along its easiest direction. Routes and sites that aren't listed aren't compared, and may be lower.", "known_errors": "These solution energies haven't been checked against measurements. Interstitials' barriers in compounds haven't been checked against measurements. In compounds, activation energies were on average 51% off the measured ones, and 9 of 10 were too high. That misses our mark for the values. In tests, a final mesh 1.6 times as dense moved 9 solution energies by 0.03 eV on average (0.9% of their size, and 0.06 eV at most). Cells of twice the size moved 15 solution energies by 0.05 eV on average (1.4% of their size, and 0.19 eV at most). VASP in our DFT code's place moved 9 solution energies by 0.01 eV on average (0.3% of their size, and 0.03 eV at most).", "doubts": ["Some of these results are doubtful; see the notes after them."], "host": {"name": "Nb₄N₃", "structure": "Nb₄N₃ type, which is rock salt with ordered vacancies on a quarter of the nitrogen sites", "space_group": "I4/mmm (139)", "r²SCAN lattice constants, Å": [4.396, 4.396, 8.615], "r²SCAN bulk modulus, GPa": 299, "supercell": "112 sites, at least 12.31 Å from their images", "formation energy, eV per atom": {"r²SCAN": -1.13, "PBEsol": -1.17, "RPBE": -0.84, "optB86b-vdW": -1.16}, "r²SCAN mean Bader charges, e": {"Nb": 1.36, "N": -1.82}, "r²SCAN chemical potentials, in eV from the pure elements'": {"Nb-rich (where N vacancies cost nothing)": {"Nb": -0.1, "N": -2.51}, "N-rich (where Nb vacancies cost nothing)": {"Nb": -1.73, "N": -0.34}}}, "sites": {"on the Nb site": {"solution energy, eV": {"against pure Nb": {"r²SCAN": 2.36, "PBEsol": 2.63, "RPBE": 2.36, "optB86b-vdW": 2.56}, "Nb-rich (where N vacancies cost nothing)": {"r²SCAN": 2.26, "PBEsol": 2.61, "RPBE": 2.28, "optB86b-vdW": 2.55}, "N-rich (where Nb vacancies cost nothing)": {"r²SCAN": 0.63, "PBEsol": 0.57, "RPBE": 0.91, "optB86b-vdW": 0.53}}, "agreement": "r²SCAN, PBEsol, RPBE and optB86b-vdW put its value against pure Nb from 2.36 to 2.63 eV, a spread of 11% of r²SCAN's value.", "in r²SCAN": {"guest's nearest atoms' distances, Å": {"N": [2.01, 2.01, 2.2, 2.21]}, "guest's Bader charge, e": 0.49, "guest's Bader volume, Å³": 11.4, "guest's moment, μB": 0.9, "relaxation volume, Å³": -3.3, "those distances in the perfect crystal, Å": {"N": [2.15, 2.15, 2.2, 2.2]}, "guest's distance from the site, Å": 0.01, "largest move of a host atom, Å": 0.15, "strain energy of the fixed cell, eV": 0.01, "atoms around the guest (x y z from it, Å)": "N 0.00 0.00 -2.01; N 0.00 0.00 2.01; N -2.20 0.00 0.00; N 2.21 0.00 0.00; Nb 0.00 2.11 2.12; Nb 0.00 2.11 -2.13; Nb 0.00 -2.11 2.12; Nb 0.00 -2.11 -2.13; Nb -2.23 2.15 0.00; Nb 2.24 2.15 0.00; Nb -2.24 -2.16 0.00; Nb 2.24 -2.16 0.00; Nb -2.18 -0.01 2.23; Nb -2.18 0.00 -2.23; Nb 2.18 0.00 2.23; Nb 2.18 -0.01 -2.23", "each Wyckoff site's energy over the lowest, with the quicker settings, eV": [["4c", 0.0], ["4e", 0.01]]}}, "on the N site": {"solution energy, eV": {"against pure N": {"r²SCAN": 5.01, "PBEsol": 5.04, "RPBE": 4.24, "optB86b-vdW": 4.93}, "Nb-rich (where N vacancies cost nothing)": {"r²SCAN": 2.49, "PBEsol": 2.33, "RPBE": 2.38, "optB86b-vdW": 2.25}, "N-rich (where Nb vacancies cost nothing)": {"r²SCAN": 4.67, "PBEsol": 5.04, "RPBE": 4.21, "optB86b-vdW": 4.93}}, "agreement": "r²SCAN, PBEsol, RPBE and optB86b-vdW put its value against pure N from 4.24 to 5.04 eV, a spread of 16% of r²SCAN's value.", "in r²SCAN": {"guest's nearest atoms' distances, Å": {"Nb": [2.33, 2.33, 2.33, 2.33, 2.33, 2.33]}, "guest's Bader charge, e": -1.36, "guest's Bader volume, Å³": 14.0, "guest's moment, μB": 0.0, "relaxation volume, Å³": 9.3, "those distances in the perfect crystal, Å": {"Nb": [2.2, 2.2, 2.2, 2.2, 2.23, 2.23]}, "guest's distance from the site, Å": 0.0, "largest move of a host atom, Å": 0.14, "strain energy of the fixed cell, eV": 0.06, "atoms around the guest (x y z from it, Å)": "Nb 0.00 0.00 2.33; Nb 0.00 0.00 -2.33; Nb -2.33 0.00 0.00; Nb 0.00 2.33 0.00; Nb 0.00 -2.33 0.00; Nb 2.33 0.00 0.00; N 0.00 2.20 2.19; N 0.00 2.20 -2.19; N -2.21 0.00 2.19; N 2.21 0.00 -2.19; N -2.21 0.00 -2.19; N 2.21 0.00 2.19; N 0.00 -2.21 -2.19; N 0.00 -2.21 2.19", "each Wyckoff site's energy over the lowest, with the quicker settings, eV": [["2a", 0.0], ["4d", 0.24]]}}, "added, as an interstitial": {"solution energy, eV": {"r²SCAN": 2.06, "PBEsol": 1.9, "RPBE": 2.03, "optB86b-vdW": 1.85}, "agreement": "r²SCAN, PBEsol, RPBE and optB86b-vdW put it from 1.85 to 2.06 eV, a spread of 10% of r²SCAN's value.", "in r²SCAN": {"form": "The guest lies off the sites, 2.08 Å from the nearest.", "guest's nearest atoms' distances, Å": {"Nb": [2.27, 2.27, 2.36, 2.36, 2.36, 2.36]}, "guest's Bader charge, e": -1.21, "guest's Bader volume, Å³": 13.4, "guest's moment, μB": 0.0, "relaxation volume, Å³": 10.2, "atoms around the guest (x y z from it, Å)": "Nb 0.00 0.00 2.27; Nb 0.00 -0.01 -2.27; Nb 0.00 -2.36 0.00; Nb 0.00 2.36 0.00; Nb -2.36 0.00 0.00; Nb 2.36 0.00 0.00; N 0.00 2.21 2.16; N 0.00 2.20 -2.16; N -2.21 0.00 2.16; N 2.21 0.00 2.16; N -2.21 0.00 -2.16; N 2.21 0.00 -2.16; N 0.00 -2.21 2.16; N 0.00 -2.21 -2.16; N -2.20 2.20 0.00; N 2.20 2.20 0.00; N 2.20 -2.21 0.00; N -2.20 -2.20 0.00", "strain energy of the fixed cell, eV": 0.07}}}, "compared": {"Nb-rich (where N vacancies cost nothing)": {"lowest of these sites": {"r²SCAN": "interstitial", "PBEsol": "interstitial", "RPBE": "interstitial", "optB86b-vdW": "interstitial"}, "each route's highest saddle over the guest on its lowest site, eV": {"as an interstitial": {"r²SCAN": 3.54, "PBEsol": 3.7, "RPBE": 3.38, "optB86b-vdW": 3.63}, "by Nb vacancies": {"r²SCAN": 5.03, "PBEsol": 5.95, "RPBE": 4.36, "optB86b-vdW": 5.69}}, "lowest of these routes": {"r²SCAN": "as an interstitial", "PBEsol": "as an interstitial", "RPBE": "as an interstitial", "optB86b-vdW": "as an interstitial"}}, "N-rich (where Nb vacancies cost nothing)": {"lowest of these sites": {"r²SCAN": "Nb site", "PBEsol": "Nb site", "RPBE": "Nb site", "optB86b-vdW": "Nb site"}, "each route's highest saddle over the guest on its lowest site, or in a pair with a vacancy where that lies lower, eV": {"as an interstitial": {"r²SCAN": 5.36, "PBEsol": 5.12, "RPBE": 5.04, "optB86b-vdW": 5.34}, "by Nb vacancies": {"r²SCAN": 3.59, "PBEsol": 3.31, "RPBE": 3.28, "optB86b-vdW": 3.38}}, "such a pair's depth under the lowest site, with its vacancy paid for and with no clusters, eV": {"on Nb sites": {"r²SCAN": 0.39, "PBEsol": 0.1, "RPBE": 0.55, "optB86b-vdW": 0.4}}, "lowest of these routes": {"r²SCAN": "by Nb vacancies", "PBEsol": "by Nb vacancies", "RPBE": "by Nb vacancies", "optB86b-vdW": "by Nb vacancies"}}}, "notes_on_the_results": {"doubts": ["The route as an interstitial has doubts, which its own record lists.", "The route by Nb vacancies has doubts, which its own record lists."]}, "run_times": ["r²SCAN relaxation of the perfect supercell, in our DFT code (112 atoms): 61 s on 16 vCPUs (AMD EPYC).", "r²SCAN single points at the full cutoff, on the fine mesh with a search for lower electronic states, and on the coarse mesh, in our DFT code, 8 runs (112 to 113 atoms): 768 to 3,483 s each on 16 vCPUs (AMD EPYC, AMD EPYC 9755, Intel Xeon).", "single points in PBEsol, RPBE, optB86b-vdW, in our DFT code, 4 runs (112 to 113 atoms): 143 to 1,714 s each on 8 vCPUs (AMD EPYC, AMD EPYC 9755, Intel Xeon).", "relaxations of a reference crystal or molecule in each functional, in our DFT code, 8 runs (1 to 7 atoms): 7 to 106 s each on 8 vCPUs (AMD EPYC).", "a search for single sites' forms with the learned potential PET-OMat-S 1.0, which only proposes structures, 2 runs (112 atoms): 136 to 176 s each on 4 vCPUs (Intel Xeon).", "r²SCAN relaxations of one site, in our DFT code, 2 runs (112 atoms): 362 to 589 s each on 8 vCPUs (AMD EPYC).", "a search for forms and paths with the learned potential PET-OMat-S 1.0, which only proposes structures, 2 runs (113 atoms): 895 to 945 s each on 8 vCPUs (Intel Xeon).", "a stretch of the search for the lowest path, which is many r²SCAN relaxations and elastic bands, in our DFT code, 8 runs (113 atoms): 536 to 4,386 s each on 16 vCPUs (AMD EPYC, Intel Xeon).", "a search for forms and paths with the learned potential PET-MAD-S 1.6, which only proposes structures (113 atoms): 1,413 s on 8 vCPUs (AMD EPYC).", "single points in HSE06, in our DFT code (113 atoms): 51 s on one H100."]}